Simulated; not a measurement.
{"formula": "TmAcW2N6", "space_group": "C2/c", "property": "relaxed structure and formation energy", "method": {"name": "r²SCAN", "program": "our DFT code", "known_error": "On compounds of trivalent lanthanides with 4f in the core in our tests, it missed measured volumes by 1.5% and five formation enthalpies by 0.1 eV per atom on average."}, "notes": ["A learned potential took the relaxation's first steps, and DFT finished it. No distortion of lower symmetry was looked for, except any that an order of spins or orbitals brings, so the crystal may be unstable against one.", "The values with spin–orbit coupling rest on a further run, with no atom moved. All the others leave it out. In our tests on six compounds, our DFT code and VASP differed by 0.01 eV per atom on average in the coupling's effect on the formation energy.", "The hull is built from a list of measured and predicted phases of these elements, in the same method. Most of those were relaxed by a learned potential and then loosely by DFT, which in a few left the potential's cell as it was.", "A label such as N1 counts that element's sites, in the structure's order.", "Our list of phases has no other structure of this formula, so none was compared.", "Tm is calculated as trivalent, with its 4f electrons held in the core, so their moment and levels are left out. Its PAW file is pslibrary's, regenerated with an added f projector that was set by agreement with VASP.", "Holding 4f in the core leaves false steps in formation energy from one lanthanide to the next. The energy above the hull mostly cancels these steps. A frozen 4f shell overstates the lanthanides' contraction. In our r²SCAN tests against measured cells, insulators' volumes were typically 2% too large with Pr or Nd and 1 to 2% too small with Dy to Tm, against 0.5% too large with Y, La or Lu. Tm's empty 4f level may really lie below the conduction band, and narrow the gap.", "Actinium has no stable isotope, so this crystal is radioactive.", "The gap in r²SCAN is usually too narrow, unless a real 4f level lies inside it.", "Its values with spin–orbit coupling are our DFT code's without it, plus the changes that VASP finds in r²SCAN, since our DFT code can't add it with our PAW files that hold 4f electrons in the core."], "structure": {"cell": {"a": 10.689, "b": 9.951, "c": 6.102, "beta": 106.55}, "sites": [["Tm", "4e", 0, 0.0866, 0.25], ["Ac", "4e", 0, 0.6903, 0.25], ["W", "8f", 0.2135, 0.4088, 0.2801], ["N", "8f", 0.107, 0.0965, 0.6345], ["N", "8f", 0.1424, 0.2484, 0.1853], ["N", "8f", 0.1467, 0.4818, 0.5163]], "relaxed_in": "r²SCAN", "before_relaxation": {"source": "a calculated one from the Alexandria database", "space_group": "C2/c", "cell": {"a": 10.784, "b": 9.994, "c": 6.152, "beta": 106.77}, "sites": [["Tm", "4e", 0, 0.0864, 0.25], ["Ac", "4e", 0, 0.6904, 0.25], ["W", "8f", 0.2132, 0.4088, 0.2786], ["N", "8f", 0.1068, 0.098, 0.6349], ["N", "8f", 0.1406, 0.2481, 0.1821], ["N", "8f", 0.1462, 0.4817, 0.5143]]}}, "values": {"formation_energy_eV_per_atom": -1.267, "energy_above_hull_meV_per_atom": 0, "band_gap_eV": 2.59, "gap_is_direct": false, "least_direct_gap_eV": 2.78, "density_g_per_cm3": 9.05, "volume_Å3_per_atom": 15.55, "magnetic_order_without_4f_moments": "none", "formation_energy_with_spin_orbit_eV_per_atom": -1.24, "band_gap_with_spin_orbit_eV": 2.55, "least_direct_gap_with_spin_orbit_eV": 2.73, "dimensions_of_bonding": 3, "is_polar": false, "nearest_neighbours_Å": {"W–N": 1.79, "Tm–N": 2.3, "Ac–N": 2.6}, "neighbours": {"Tm": "6 N (2 at 2.30, 2 at 2.33 and 2 at 2.36 Å), 2 Tm at 3.50 Å, 6 W (2 at 3.55, 2 at 3.59 and 2 at 3.91 Å) and 3 Ac (2 at 3.77 and 1 at 3.94 Å) [TmN₆ octahedron, angles 79 to 101°]", "Ac": "8 N at 2.60 to 2.95 Å, 6 W (2 at 3.53, 2 at 3.58 and 2 at 3.80 Å) and 3 Tm (2 at 3.77 and 1 at 3.94 Å)", "W": "4 N at 1.79 to 1.92 Å, 3 Ac (1 at 3.53, 1 at 3.58 and 1 at 3.80 Å), 2 Tm at 3.55 and 3.59 Å and 2 W at 3.55 Å [WN₄ tetrahedron, angles 102 to 112°]", "N1": "1 W at 1.84 Å, 2 Tm at 2.30 and 2.36 Å and 1 Ac at 2.60 Å", "N2": "1 W at 1.79 Å, 1 Tm at 2.33 Å and 1 Ac at 2.73 Å", "N3": "2 W at 1.91 and 1.92 Å (136° apart) and 2 Ac at 2.82 and 2.95 Å"}, "lowest_mixture_of_other_formulas": [{"formula": "AcWN3", "space_group": "R3c", "share_of_atoms": 0.5, "formation_energy_eV_per_atom": -1.201, "structure_is_by_analogy": true}, {"formula": "TmWN3", "space_group": "C2/c", "share_of_atoms": 0.5, "formation_energy_eV_per_atom": -1.243, "structure_is_by_analogy": true}], "energy_above_that_mixture_meV_per_atom": -46}, "notes_on_the_results": {"notes": ["Through its 6 N, Tm shares edges with 2 Tm and 3 Ac, and corners with 6 W. Through its 8 N, Ac shares edges with 3 Tm, 2 Ac and 4 W, and corners with 4 W. Through its 4 N, W shares edges with 2 Ac, and corners with 3 Tm, 2 Ac and 2 W (W–N–W 136°).", "The formation energy is relative to hcp Tm (taken without spin, though weak 5d moments would lower that metal by about 25 meV per atom in r²SCAN with 4f frozen), fcc Ac, bcc W and N₂ molecules.", "No moments survive from a start with parallel spins.", "The band gap is indirect, from Γ to a point near k = (0.15, 0, −0.38). The least direct gap lies at a point near k = (0.04, 0, 0.05). Here k is in the reciprocal axes of the conventional cell.", "In VASP's r²SCAN, the gap with spin–orbit coupling is 2.54 eV, against 2.58 eV without it."]}, "run_times": {"relaxation_and_ground_state": ["The learned potential PET-OMat, first guess at the structure, which DFT may not use (20 atoms): 10 s on 4 vCPUs (Intel Xeon).", "Our DFT code, r²SCAN single point (20 atoms, 36 k-points, spin-polarised): 64 s on 4 vCPUs (Intel Xeon).", "Our DFT code, r²SCAN single point (20 atoms, 120 k-points): 16 s on 16 vCPUs (Intel Xeon).", "Our DFT code, r²SCAN relaxation (20 atoms, 36 k-points, 8 steps): 45 s on 16 vCPUs (Intel Xeon).", "Our DFT code, r²SCAN single point with band energies, 2 runs (20 atoms, 36 k-points): 12 s (bands at 30 k-points) and 21 s (bands at 76 k-points) on 16 vCPUs (Intel Xeon).", "Our DFT code, r²SCAN single point with band energies (20 atoms, 36 k-points, bands at 16 k-points): 20 s on 4 vCPUs (Intel Xeon)."]}}